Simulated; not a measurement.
{"material": "amorphous SiO₂/largely crystalline HfO₂ with an oxide layer of 75% Ti and 25% Y", "family": "dipole layers between amorphous silica and largely crystalline hafnia", "design": {"dopant": "Ti", "codopant": "Y", "share": 25}, "added_cations_1e14_per_cm2": {"Ti": 5.44, "Y": 1.81}, "method": "Learned potentials made this structure. NEP89 quenched the two films, and PET-MAD relaxed them, and then, with every mass set to 25 u, melted the middle of the stack at 5000 K, held it at 3200 K for 4.5 ps, cooled it to 1400 K in 9 ps and then to 100 K, and relaxed it. r²SCAN at 500 eV (PAW, Γ point, dipole correction) then relaxed it for up to 12 steps, towards 0.12 eV/Å. Atoms tagged 0 stayed where the potentials put them, and those tagged 2 moved as one body. The undoped stacks' and crystalline oxides' values were calculated beforehand in the DFT code, with the same PAW files. A threshold shift is the vacuum step of a blank, which is the same stack with a layer of HfO₂, less this stack's.", "check_against_measurements": "This method missed its check: for six elements, differences between mean shifts were 0.32 V off, where 0.25 was allowed and predicting no change gives 0.44. That supports a large change's direction, and not its size. The other quantities are unchecked. Measured with Ti alone, in other stacks: about +0.25 V for 1 nm of its oxide (Maeng et al., Applied Physics Letters 96, 082905, 2010). Measured with Y alone, in other stacks: −0.14 V for 0.1 nm of its oxide, and −0.22 V for 0.7 nm (Zheng et al., IEEE Transactions on Electron Devices, 2022).", "limits": "There is no silicon channel, gate metal or fixed charge, and the layer was put at the interface by hand. The potentials have no explicit long-range electrostatics. PET-MAD's energies favour large dipoles more than r²SCAN's do, so it probably exaggerates differences between layers. The slab's free faces can set its gap. The melt's height is fixed by an assumed volume for each oxide, which the added thickness mostly repeats.", "note": "This is one small glass. Its step scatters from glass to glass by 0.6 to 1.2 V, depending on the layer, so only the mean of many is a prediction. A state's shares are as the DFT code divides it among the atoms, and another division would give other shares.", "zero_of_the_shifts": "The blank only adds HfO₂ to HfO₂, which should shift nothing, yet its vacuum step lies 0.26 ± 0.05 V from that of the stack with no layer, for an unknown cause. So the zero of these shifts is unsure by about that much, and those from the blank were mostly more negative than the measured ones. This layer's mean shift is negative from the blank and positive from the stack with no layer, so the calculation doesn't show which way it moves a threshold.", "threshold_shift_of_all_cells_V": {"mean": -0.105, "standard_error": 0.063, "cells": 127, "mean_from_the_stack_with_no_layer": 0.158}, "r2SCAN": {"vacuum_step_hafnia_less_silica_eV": -2.256, "slab_gap_eV": 2.233, "highest_filled_state_shares": {"Si": 0.05, "O": 0.95, "Hf": 0.0, "Ti": 0.0, "Y": 0.0}, "lowest_empty_state_shares": {"Si": 0.0, "O": 0.19, "Hf": 0.01, "Ti": 0.79, "Y": 0.0}, "threshold_shift_V": 0.651, "largest_force_left_eV_per_angstrom": 0.701, "dopants": {"Ti": {"effective_coordination_number": 4.26, "oxygen_bond_angstrom": 1.885, "share_of_its_oxygens_on_Si": 0.21, "share_of_its_oxygens_on_Hf": 0.71}, "Y": {"effective_coordination_number": 4.15, "oxygen_bond_angstrom": 2.174, "share_of_its_oxygens_on_Si": 0.78, "share_of_its_oxygens_on_Hf": 0.11}}, "Si_O_Si_bridges": 41, "oxygens_on_one_Si": 13, "O_O_bonds": 0}, "structure_from_the_learned_potentials": {"cell_angstrom": [10.5, 10.5, 29.0], "elements": "Si Si O O Si O O Si O Si Si Si O O O O Si Si O O O O Si O O O O O Si O Si O O O O O Si O Si O Si O O O O O O O O O Si O Si Si Si Si O Si O O O O O Si Si O O O O O O Si O Hf O Hf O O O O O O O O O Hf O Hf Hf O O O O O O Hf Hf O Hf Hf O O O O O O Hf Hf O Hf Hf Hf O O Hf O Hf O O Hf O Hf O O Hf Hf O Hf O O O O O O Hf O O O O Hf O Hf O O Ti Y O Ti O O O O O O O O Ti Ti O Ti O Ti Y O O O O", "tags": "01100001000110100010110101011010010101101011100000010111000111101101010122212111112121121221121211112112222111212221222222221211222111221122111111111111111111111111111", "positions_angstrom": [[4.136, 7.156, 6.322], [7.832, 0.702, 13.359], [7.198, 2.804, 10.67], [8.192, 3.64, 8.64], [0.783, 10.255, 5.974], [3.46, 0.611, 9.006], [5.888, 6.121, 8.54], [4.748, 6.28, 11.591], [10.328, 5.417, 7.919], [1.398, 2.364, 6.467], [1.23, 7.497, 5.893], [2.824, 6.284, 13.852], [6.542, 0.717, 12.334], [1.045, 3.868, 6.043], [4.159, 4.938, 10.93], [9.166, 0.664, 8.839], [3.33, 0.616, 7.398], [4.938, 7.411, 8.937], [3.875, 6.858, 12.802], [4.761, 0.127, 6.859], [4.477, 3.766, 20.15], [9.98, 1.275, 15.737], [5.347, 4.935, 7.518], [3.074, 0.919, 11.783], [4.253, 4.158, 8.428], [8.198, 2.266, 13.056], [7.31, 9.97, 7.075], [1.916, 5.508, 9.544], [9.225, 8.678, 13.849], [4.71, 5.647, 6.203], [8.566, 3.56, 10.195], [0.608, 2.029, 7.848], [0.932, 1.259, 5.338], [1.116, 0.76, 10.074], [3.703, 7.352, 7.881], [6.26, 6.138, 12.235], [5.804, 9.42, 7.143], [2.67, 2.939, 10.088], [7.112, 6.856, 13.426], [8.168, 1.87, 6.693], [10.459, 1.534, 9.266], [9.794, 10.191, 6.57], [5.679, 3.25, 12.833], [7.352, 0.626, 14.924], [2.486, 7.474, 14.915], [0.265, 6.257, 5.45], [1.03, 7.616, 7.522], [5.348, 8.243, 6.075], [2.071, 10.156, 6.992], [5.714, 8.797, 8.647], [7.937, 3.423, 7.067], [9.932, 2.673, 10.264], [8.584, 0.428, 7.317], [2.638, 1.325, 10.254], [3.162, 4.461, 9.684], [1.574, 8.805, 14.77], [6.418, 3.913, 6.89], [10.377, 4.962, 6.356], [2.784, 7.264, 5.465], [4.638, 7.453, 10.493], [0.314, 8.414, 13.788], [8.898, 4.866, 11.036], [8.577, 8.729, 15.298], [0.256, 6.779, 8.687], [2.672, 0.958, 13.367], [8.901, 10.048, 13.035], [2.973, 2.084, 6.769], [10.226, 7.336, 10.022], [0.846, 8.879, 5.123], [1.055, 8.966, 16.323], [8.918, 4.305, 6.112], [6.772, 2.354, 12.13], [3.352, 0.27, 23.813], [9.972, 7.268, 22.35], [5.838, 2.018, 22.05], [8.307, 5.65, 19.752], [5.836, 5.517, 22.057], [4.442, 7.12, 20.206], [4.768, 3.501, 16.504], [4.817, 8.923, 18.492], [3.762, 5.296, 14.844], [9.795, 5.726, 18.422], [0.587, 9.016, 22.057], [7.207, 7.556, 19.457], [0.584, 5.518, 22.063], [0.444, 7.234, 17.558], [7.158, 0.17, 19.907], [2.059, 2.019, 23.442], [5.687, 0.304, 18.448], [8.6, 3.767, 23.818], [8.561, 2.023, 21.854], [5.051, 0.163, 16.402], [1.266, 2.072, 18.474], [3.314, 2.025, 21.858], [7.236, 3.735, 19.979], [9.972, 3.768, 22.347], [2.88, 1.925, 19.743], [4.334, 5.506, 18.079], [0.443, 3.912, 18.514], [8.285, 1.916, 19.78], [5.837, 9.017, 22.054], [2.228, 0.713, 16.49], [9.715, 3.695, 20.108], [3.312, 9.016, 21.861], [3.35, 3.767, 23.816], [8.558, 5.517, 21.861], [2.058, 5.516, 23.446], [3.288, 8.957, 19.774], [3.848, 1.561, 14.335], [8.645, 9.102, 19.757], [2.058, 9.016, 23.445], [0.604, 0.264, 17.664], [8.6, 0.27, 23.808], [8.599, 7.268, 23.82], [7.307, 9.016, 23.442], [9.564, 7.316, 20.336], [9.975, 0.268, 22.341], [6.159, 3.766, 23.868], [3.309, 5.517, 21.86], [7.309, 2.019, 23.438], [3.349, 7.267, 23.815], [4.725, 0.268, 22.343], [6.162, 0.27, 23.868], [0.909, 3.766, 23.874], [3.044, 5.647, 19.652], [7.307, 5.516, 23.445], [6.837, 2.086, 18.1], [5.727, 3.771, 18.577], [0.912, 0.269, 23.868], [0.909, 7.27, 23.877], [6.159, 7.268, 23.87], [7.741, 3.26, 15.88], [4.359, 0.314, 20.232], [2.199, 3.278, 15.937], [4.721, 3.767, 22.342], [8.561, 9.014, 21.86], [2.001, 3.93, 19.885], [2.013, 7.424, 19.15], [0.587, 2.019, 22.054], [4.722, 7.266, 22.344], [2.349, 9.964, 13.962], [6.644, 9.236, 15.698], [9.716, 0.304, 20.272], [10.049, 4.07, 14.186], [5.752, 7.098, 18.37], [10.385, 6.072, 11.834], [10.207, 3.749, 16.624], [9.168, 4.862, 15.527], [7.422, 10.2, 17.353], [9.327, 1.518, 18.059], [6.341, 8.138, 14.0], [1.556, 5.669, 13.145], [10.038, 8.954, 18.25], [4.202, 1.883, 18.248], [1.821, 5.372, 17.665], [6.109, 7.594, 16.741], [8.188, 1.558, 16.51], [3.757, 1.495, 16.176], [10.066, 6.392, 15.945], [3.234, 4.629, 16.469], [2.006, 10.388, 19.19], [0.51, 2.711, 15.036], [5.951, 4.072, 14.692], [7.481, 5.67, 14.531], [8.649, 7.369, 12.951], [6.84, 5.448, 18.244], [1.36, 1.896, 13.646]]}, "structure_after_r2SCAN": {"cell_angstrom": [10.5, 10.5, 29.0], "elements": "Si Si O O Si O O Si O Si Si Si O O O O Si Si O O O O Si O O O O O Si O Si O O O O O Si O Si O Si O O O O O O O O O Si O Si Si Si Si O Si O O O O O Si Si O O O O O O Si O Hf O Hf O O O O O O O O O Hf O Hf Hf O O O O O O Hf Hf O Hf Hf O O O O O O Hf Hf O Hf Hf Hf O O Hf O Hf O O Hf O Hf O O Hf Hf O Hf O O O O O O Hf O O O O Hf O Hf O O Ti Y O Ti O O O O O O O O Ti Ti O Ti O Ti Y O O O O", "tags": "01100001000110100010110101011010010101101011100000010111000111101101010122212111112121121221121211112112222111212221222222221211222111221122111111111111111111111111111", "positions_angstrom": [[4.136, 7.156, 6.322], [7.612, 0.505, 13.589], [7.37, 2.625, 10.822], [8.192, 3.64, 8.64], [0.783, 10.255, 5.974], [3.46, 0.611, 9.006], [5.888, 6.121, 8.54], [4.58, 6.225, 11.53], [10.328, 5.417, 7.919], [1.398, 2.364, 6.467], [1.23, 7.497, 5.893], [2.582, 6.24, 13.788], [6.404, 0.707, 12.518], [1.045, 3.868, 6.043], [4.01, 4.873, 10.911], [9.166, 0.664, 8.839], [3.33, 0.616, 7.398], [4.938, 7.411, 8.937], [3.78, 6.709, 12.838], [4.761, 0.127, 6.859], [3.655, 3.446, 19.875], [9.712, 1.058, 15.582], [5.347, 4.935, 7.518], [2.962, 0.839, 11.718], [4.253, 4.158, 8.428], [8.2, 2.023, 13.348], [7.31, 9.97, 7.075], [1.882, 5.526, 9.432], [8.946, 8.454, 13.967], [4.71, 5.647, 6.203], [8.58, 3.524, 10.187], [0.608, 2.029, 7.848], [0.932, 1.259, 5.338], [1.077, 0.704, 10.03], [3.703, 7.352, 7.881], [6.099, 6.065, 12.126], [5.804, 9.42, 7.143], [2.584, 2.914, 10.012], [6.828, 6.782, 13.373], [8.168, 1.87, 6.693], [10.454, 1.534, 9.246], [9.794, 10.191, 6.57], [5.77, 3.269, 12.887], [7.115, 0.415, 15.168], [2.294, 7.45, 14.823], [0.265, 6.257, 5.45], [1.03, 7.616, 7.522], [5.348, 8.243, 6.075], [2.071, 10.156, 6.992], [5.714, 8.797, 8.647], [7.937, 3.423, 7.067], [9.983, 2.704, 10.242], [8.584, 0.428, 7.317], [2.581, 1.303, 10.197], [3.075, 4.439, 9.603], [1.273, 8.678, 14.702], [6.418, 3.913, 6.89], [10.377, 4.962, 6.356], [2.784, 7.264, 5.465], [4.5, 7.429, 10.473], [0.021, 8.184, 13.761], [8.796, 4.856, 11.004], [8.273, 8.44, 15.417], [0.256, 6.779, 8.687], [2.333, 0.824, 13.211], [8.624, 9.841, 13.204], [2.973, 2.084, 6.769], [10.168, 7.351, 10.003], [0.846, 8.879, 5.123], [0.646, 8.786, 16.222], [8.918, 4.305, 6.112], [6.855, 2.296, 12.284], [2.536, -0.046, 23.58], [9.156, 6.952, 22.117], [5.022, 1.702, 21.817], [7.58, 5.32, 19.494], [5.02, 5.202, 21.824], [3.627, 6.782, 19.987], [4.112, 3.164, 16.3], [4.061, 8.574, 18.289], [3.278, 5.156, 14.841], [9.042, 5.382, 18.072], [-0.229, 8.7, 21.824], [6.415, 7.105, 19.362], [-0.232, 5.203, 21.83], [-0.308, 7.063, 17.582], [6.382, 0.0, 19.898], [1.243, 1.703, 23.209], [5.069, -0.136, 18.402], [7.784, 3.451, 23.585], [7.745, 1.708, 21.621], [4.768, -0.206, 16.261], [0.907, 1.889, 17.989], [2.498, 1.709, 21.625], [6.414, 3.334, 19.778], [9.156, 3.452, 22.114], [2.248, 1.639, 19.492], [3.667, 5.151, 17.896], [-0.317, 3.477, 18.286], [7.602, 1.628, 19.574], [5.021, 8.701, 21.821], [1.98, 0.398, 16.315], [8.916, 3.455, 19.898], [2.496, 8.7, 21.628], [2.534, 3.452, 23.583], [7.742, 5.201, 21.628], [1.242, 5.201, 23.213], [2.522, 8.628, 19.541], [3.476, 1.439, 14.203], [7.859, 8.823, 19.45], [1.242, 8.7, 23.212], [0.152, 0.062, 17.286], [7.785, -0.045, 23.575], [7.783, 6.952, 23.587], [6.491, 8.7, 23.209], [8.859, 7.018, 19.988], [9.159, -0.048, 22.108], [5.343, 3.451, 23.634], [2.493, 5.201, 21.627], [6.493, 1.703, 23.205], [2.533, 6.951, 23.582], [3.909, -0.047, 22.11], [5.346, -0.046, 23.634], [0.093, 3.45, 23.64], [2.294, 5.207, 19.443], [6.491, 5.201, 23.212], [6.353, 1.669, 17.745], [5.028, 3.376, 18.342], [0.096, -0.047, 23.635], [0.093, 6.954, 23.644], [5.343, 6.952, 23.637], [7.086, 3.304, 15.752], [3.624, -0.051, 20.025], [1.486, 3.133, 15.482], [3.905, 3.452, 22.109], [7.745, 8.698, 21.626], [1.138, 3.551, 19.796], [1.264, 7.084, 18.902], [-0.229, 1.704, 21.821], [3.906, 6.95, 22.111], [1.957, 9.844, 13.81], [6.286, 8.888, 15.8], [8.924, -0.001, 20.04], [9.657, 4.17, 13.895], [5.01, 6.714, 18.18], [10.164, 6.159, 11.838], [9.512, 3.435, 16.288], [8.795, 4.859, 15.302], [6.773, 9.251, 17.764], [8.907, 1.609, 17.945], [6.088, 8.088, 13.938], [1.368, 5.641, 13.004], [9.422, 8.836, 18.036], [3.757, 1.542, 18.107], [1.184, 4.848, 17.569], [5.417, 7.199, 16.537], [7.846, 1.819, 16.337], [3.501, 1.146, 16.008], [9.85, 6.22, 15.746], [2.539, 4.283, 16.296], [1.317, 10.173, 19.0], [-0.058, 2.559, 14.574], [5.386, 4.189, 14.654], [7.084, 5.644, 14.538], [8.375, 7.23, 12.98], [6.146, 5.065, 18.006], [0.952, 1.708, 13.332]]}, "run_times": ["melt and quench of 2 cells with the learned potential PET-MAD, 64 runs (167 atoms): 3,027 to 7,310 s each on 4 vCPUs (AMD EPYC, Intel Xeon).", "r²SCAN relaxation, 128 runs (167 atoms): 113 to 884 s each on 16 vCPUs (AMD EPYC, Intel Xeon).", "HSE06 single point, 4 runs (167 atoms): 478 to 940 s each on 16 vCPUs (AMD EPYC, Intel Xeon)."]}